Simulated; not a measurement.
{"formula": "PrPt", "space_group": "Pnma", "property": "relaxed structure and ground state", "method": {"name": "rVV10", "program": "VASP 6.6.1", "in_general": "The crystal is relaxed with density functional theory in VASP, a plane-wave PAW code, using rVV10, a nonlocal van der Waals functional, with spin. DFT starts from a learned potential's guess (PET-MAD or PET-OMat) where that lies near the starting structure, and from the starting structure too where the guess goes far. A few collinear magnetic orders are tried wherever a moment survives, and the relaxation keeps the starting symmetry unless such an order lowers it. All this is at 0 K, for perfectly ordered crystals, without zero-point energy, spin–orbit coupling or a Hubbard U. VASP gives the energies, forces and stresses, and our own optimiser moves the atoms and the cell, with the stress corrected for the finite cutoff.", "caveats": ["Holding 4f in the core can leave false steps in formation energy against La and Lu, which keep it in the valence. We haven't measured them in rVV10. A frozen 4f shell overstates the lanthanides' contraction. In our r²SCAN tests against measured cells, insulators' volumes were typically 2% too large with Pr or Nd and 1 to 2% too small with Dy to Tm, against 0.5% too large with Y, La or Lu.", "Our PAW files hold the 4f electrons of Pr in the core, as those of a trivalent ion, so its 4f moments and levels are left out unless a method treats that shell by name."]}, "notes": ["Pr is calculated as trivalent, with its 4f electrons held in the core, so their moment and levels are left out.", "Holding 4f in the core can leave false steps in formation energy against La and Lu, which keep it in the valence. We haven't measured them in rVV10. A frozen 4f shell overstates the lanthanides' contraction. In our r²SCAN tests against measured cells, insulators' volumes were typically 2% too large with Pr or Nd and 1 to 2% too small with Dy to Tm, against 0.5% too large with Y, La or Lu."], "structure": {"cell": {"a": 7.479, "b": 4.685, "c": 5.832}, "sites": [["Pr", "4c", 0.1833, 0.25, 0.1415], ["Pt", "4c", 0.045, 0.25, 0.6568]], "relaxed_in": "rVV10", "starting_structure": "a calculated one from the Materials Project", "before_relaxation": {"space_group": "Pnma", "cell": {"a": 7.418, "b": 4.619, "c": 5.744}, "sites": [["Pr", "4c", 0.1831, 0.25, 0.1381], ["Pt", "4c", 0.0444, 0.25, 0.6525]]}}, "values": {"volume_Å3_per_atom": 25.54, "density_g_per_cm3": 10.92, "formation_energy_eV_per_atom": -1.14, "band_gap_eV": 0.0, "magnetic_order_without_4f_moments": "none"}, "notes_on_the_results": {"notes": ["Relaxed PrPt: space group Pnma, 8 atoms in the primitive cell, 25.54 Å³ per atom, 10.92 g/cm³", "Neighbours: Pr has 7 Pt at 3.01 to 3.22 Å and 8 Pr (4 at 3.87, 2 at 3.95 and 2 at 3.97 Å). Pt has 7 Pr at 3.01 to 3.22 Å and 2 Pt at 3.05 Å.", "Formation energy: −1.140 eV per atom, from double hcp Pr (space group P6_3/mmc) and fcc Pt (space group Fm-3m).", "Magnetism: no moments. No lower state came from starting with parallel spins. Pr's 4f moment is left out, since its 4f electrons are held in the core.", "Band gap (rVV10): none, so it is a metal. The density of states at the Fermi level, averaged over about 0.1 eV, is 0.58 per eV per atom."]}, "run_times": {"this_calculation": ["VASP, rVV10 single point, 4 runs (8 atoms): from 62 s (120 k-points, light settings) to 1.8 min (24 k-points, spin-polarised, light settings) on 16 vCPUs, summing to 6.3 min.", "The learned potential PET-OMat, finite-difference Hessian to precondition DFT's relaxation, 2 runs (8 atoms): 9 to 10 s each on 4 vCPUs.", "VASP, rVV10 relaxation, 2 runs (8 atoms, 4 steps): 3.4 min (96 k-points) and 6.2 min (240 k-points) on 16 vCPUs.", "VASP, rVV10 single point with band energies (8 atoms, 240 k-points, bands at 116 k-points): 3.9 min on 16 vCPUs (Intel Xeon).", "Together these used 5.3 vCPU-hours."]}}